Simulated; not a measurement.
{"property": "adsorption energy", "adsorbate": "SiH(NMe2)3", "adsorbate_name": "tris(dimethylamino)silane", "adsorbate_formula": "C6H19N3Si", "surface": "bare Al(111)", "series": ["Adsorption of the dimethylaminosilanes on bare Al(111), changing the number of amino groups", "Adsorption of SiH(NMe2)3 on the close-packed faces of bare metals, changing the metal"], "definition": "The energy of the slab with one adsorbate, less those of the relaxed clean slab and the free adsorbate, so that a negative one means binding. It has no zero-point, thermal or spin–orbit term.", "method": "Plane-wave PAW DFT, with a dipole correction and Gaussian smearing of 0.2 eV, extrapolated to none. r²SCAN+rVV10 relaxed the slabs at a cutoff of 570 eV with a shifted 2×2 mesh, and their energies are single points with a Γ-centred 3×3 mesh. rev-vdW-DF2 and vdW-DF2 each relaxed the lowest structure and its references again, with no search of its own (so a looser form may be lower in it) and with the slab scaled to its own lattice, at 510 eV (570 for vdW-DF2). The free adsorbate is in a box, at Γ with 0.01 eV of smearing, relaxed from a conformer that the learned potential OrbMol chose. The DFT code's cutoffs are the middle of a smooth edge, and its single points have its search for lower electronic states. The slab's runs have no spin.", "slab": "The slab was cut from the bulk crystal, with 4 atomic layers. The lowest 2 are held at the bulk's places. Its cell has 64 Al, and one adsorbate on one side, which is 0.91 per nm².", "search": "The learned potential PET-MAD with D3 and another learned potential proposed poses from 240 starts and 48 further moves. DFT took a few steps in 10 trials, and went on to relax 4. The search was for the whole molecule, and didn't look for its reactions, whose products may lie much lower. Starts were put in contact, so a barrier may lie between the gas and a structure here.", "known_errors": "Against 16 measured energies of NH₃ and small organic molecules on Cu, Ag, Au and Pt, r²SCAN+rVV10 failed our check. It missed them by 0.22 eV on average (31% of their mean), always binding too strongly, and changes between like cases by 0.22 eV (42%). The other methods' errors in the energies were 11% in rev-vdW-DF2, 34% in vdW-DF2 and 55% in RPBE (4 cases). None of those adsorbates had Si. Against the RPA on its own structures, on Cu, Ru, Mo and TiN, r²SCAN+rVV10 bound molecules more strongly by 0.42 eV on average (44%, in 38 cases), and atoms and radicals by 0.45 eV (12%, in 17). rev-vdW-DF2 did so by 21% and 13%. In 70 random cases, two searches that were at least as thorough as this one differed by over 0.05 eV in five (by up to 1.2 eV, or about 50%), and in a sixth only one of them found a minimum with the molecule whole. So a lower structure is missed in a few per cent or more. In 25 cases, 1.3 to 2 times the area moved the energy by 0.02 eV on average (1%), and 0.19 at most. On ten metallic faces two more held layers moved CO's and O's energies by 0.06 eV on average (2%), and by 0.13 at most.", "adsorption_energy_eV": {"r²SCAN+rVV10": -0.69, "rev-vdW-DF2": -0.71, "vdW-DF2": -0.61}, "agreement": "The 3 functionals agree on the sign. They span 0.10 eV, or 14% of r²SCAN+rVV10's value.", "log10_of_the_desorption_rate_per_s": {"about": "Only an estimate, which takes the binding energy for the barrier. Its prefactor of 1e16 per second is assumed, and could be off by two or three powers of ten. Each 0.1 eV of error in the energy is about another, and r²SCAN+rVV10 mostly binds too strongly, so the true rate is probably higher, and may lie outside the range. A reaction may come first.", "150 °C": {"r²SCAN+rVV10": 8, "range_over_the_functionals": [8, 9]}, "300 °C": {"r²SCAN+rVV10": 10, "range_over_the_functionals": [10, 11]}}, "in_r²SCAN+rVV10": {"geometry": {"about": "A bond here is a distance within 0.4 Å of the sum of two covalent radii, or 0.3 Å with H.", "binding": "No atom of it is within bonding distance of the surface, and it has no ordinary hydrogen bond.", "pair_that_comes_nearest_to_a_bond_ang": {"adsorbate H to surface Al": 2.27}, "height_of_its_lowest_Si_over_the_outermost_Al_ang": 3.63, "its_most_changed_bonds_free_and_adsorbed_ang": {"Si–H": [[1.49, 1.512]]}, "largest_move_in_the_slab_but_for_H_ang": {"Al": 0.05}, "shortest_distance_to_its_periodic_images_ang": 4.95}, "parts_of_the_energy_eV": {"straining_the_slab": 0.0, "straining_the_adsorbate": 0.03, "between_its_periodic_images_without_the_slab": -0.01, "joining_the_two_in_those_shapes": -0.71}, "rVV10's_term_within_the_whole_eV": -0.48, "bader_charges_e": {"warning": "Some basins in these runs were ill defined or lay off the nuclei, so these charges are less sure than usual.", "net_on_the_adsorbate's_atoms": -0.1}, "dipole_of_the_free_adsorbate_debye": 0.69, "work_function_clean_and_covered_eV": [4.17, 3.44], "other_relaxed_structures": [{"binding": "Its H is near enough to the surface's Al for a long or partial bond.", "closest_bonds": ["adsorbate H (which had bonds to 1 Si) to surface Al, 2.04 Å"], "energy_from_the_same_zero_eV": -0.69}, {"binding": "1 of its N is bonded to 1 Al of the surface.", "closest_bonds": ["adsorbate N (which had bonds to 2 C and 1 Si) to surface Al, 2.22 Å"], "energy_from_the_same_zero_eV": -0.65}], "structure": {"about": "In Å, from the slab's nearest atom, with z along the outward normal.", "cell_ang": [[11.281, 0.0, 0.0], [-5.641, 9.77, 0.0], [0.0, 0.0, 28.0]], "adsorbate": ["Si 0.40 -0.67 3.62", "H 0.08 -0.09 2.26", "C 1.39 1.93 3.83", "N 1.40 0.55 4.30", "C 2.05 0.40 5.58", "H 0.91 2.60 4.56", "H 0.84 2.01 2.89", "H 2.41 2.29 3.66", "H 2.01 -0.64 5.91", "H 1.58 1.02 6.35", "H 3.11 0.69 5.53", "C 2.74 -2.19 3.74", "N 1.29 -2.13 3.69", "C 0.68 -3.45 3.69", "H 3.17 -1.20 3.64", "H 3.12 -2.81 2.91", "H 3.09 -2.64 4.68", "H 1.09 -4.06 2.86", "H -0.39 -3.38 3.56", "H 0.89 -3.99 4.62", "C -1.35 -1.69 5.51", "N -1.15 -1.00 4.26", "C -2.33 -0.28 3.82", "H -0.44 -2.19 5.83", "H -2.13 -2.46 5.42", "H -1.67 -1.00 6.31", "H -2.67 0.44 4.57", "H -2.12 0.28 2.90", "H -3.16 -0.96 3.61"], "nearest_atoms_of_the_slab": ["Al 0.00 0.00 0.00", "Al -2.83 0.00 -0.04", "Al 1.41 2.45 -0.05", "Al 4.24 -2.44 -0.01", "Al 0.00 -4.89 -0.02", "Al 1.41 -2.44 -0.03", "Al 2.82 -4.88 -0.01", "Al 2.83 0.00 -0.02", "Al -1.42 -2.44 -0.03", "Al -1.41 2.45 -0.01"]}}, "as_the_other_functionals_relaxed_it": {"rev-vdW-DF2": {"lattice_longer_by_percent": 1.3, "distance_from_its_H_to_Al_ang": 2.3}, "vdW-DF2": {"lattice_longer_by_percent": 2.6, "distance_from_its_H_to_Al_ang": 2.68}}, "orbital_levels_from_the_vacuum_eV": {"about": "An empty level within 1.2 eV of the vacuum is left out.", "r²SCAN+rVV10": {"free_adsorbate": {"highest_filled": -4.91}}}, "runs_below": "They are those on the slab with its adsorbate, and any that ran out of memory. The references' had like inputs, and are left out with their warnings. The first steps were stopped after six on purpose, which the DFT code can call a failure.", "run_times": ["relaxations with a learned potential, and not DFT (93 atoms): 14 s on one shared H100.", "search for poses with the learned potential PET-MAD-S 1.6.0 and D3 (93 atoms): 937 s on 16 vCPUs (Intel Xeon).", "r²SCAN+rVV10 first steps from several poses in the DFT code, 3 runs (93 atoms): 184 to 856 s each on 8 vCPUs (AMD EPYC, Intel Xeon).", "r²SCAN+rVV10 relaxation, 4 runs (93 atoms): 32 to 177 s each on 8 vCPUs (AMD EPYC, Intel Xeon).", "r²SCAN+rVV10 single point, 4 runs (93 atoms): 60 to 183 s each on 8 vCPUs (AMD EPYC, Intel Xeon).", "rev-vdW-DF2 relaxation (93 atoms): 137 s on 8 vCPUs (AMD EPYC).", "rev-vdW-DF2 single point (93 atoms): 65 s on 8 vCPUs (Intel Xeon).", "vdW-DF2 relaxation (93 atoms): 99 s on 8 vCPUs (AMD EPYC).", "vdW-DF2 single point (93 atoms): 100 s on 8 vCPUs (Intel Xeon)."]}